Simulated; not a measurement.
{"material": "amorphous SiO₂/largely crystalline HfO₂ with an oxide layer of 75% Mg and 25% Li", "family": "dipole layers between amorphous silica and largely crystalline hafnia", "design": {"dopant": "Mg", "codopant": "Li", "share": 25}, "added_cations_1e14_per_cm2": {"Li": 1.81, "Mg": 5.44}, "method": "Learned potentials made this structure. NEP89 quenched the two films, and PET-MAD relaxed them, and then, with every mass set to 25 u, melted the middle of the stack at 5000 K, held it at 3200 K for 4.5 ps, cooled it to 1400 K in 9 ps and then to 100 K, and relaxed it. r²SCAN at 500 eV (PAW, Γ point, dipole correction) then relaxed it for up to 12 steps, towards 0.12 eV/Å. Atoms tagged 0 stayed where the potentials put them, and those tagged 2 moved as one body. The undoped stacks' and crystalline oxides' values were calculated beforehand in the DFT code, with the same PAW files. A threshold shift is the vacuum step of a blank, which is the same stack with a layer of HfO₂, less this stack's.", "check_against_measurements": "This method missed its check: for six elements, differences between mean shifts were 0.32 V off, where 0.25 was allowed and predicting no change gives 0.44. That supports a large change's direction, and not its size. The other quantities are unchecked. No measured shift was compared for Li.", "limits": "There is no silicon channel, gate metal or fixed charge, and the layer was put at the interface by hand. The potentials have no explicit long-range electrostatics. PET-MAD's energies favour large dipoles more than r²SCAN's do, so it probably exaggerates differences between layers. The slab's free faces can set its gap. The melt's height is fixed by an assumed volume for each oxide, which the added thickness mostly repeats.", "note": "This is one small glass. Its step scatters from glass to glass by 0.6 to 1.2 V, depending on the layer, so only the mean of many is a prediction. A state's shares are as the DFT code divides it among the atoms, and another division would give other shares.", "zero_of_the_shifts": "The blank only adds HfO₂ to HfO₂, which should shift nothing, yet its vacuum step lies 0.26 ± 0.05 V from that of the stack with no layer, for an unknown cause. So the zero of these shifts is unsure by about that much, and those from the blank were mostly more negative than the measured ones.", "threshold_shift_of_all_cells_V": {"mean": -0.521, "standard_error": 0.086, "cells": 126, "mean_from_the_stack_with_no_layer": -0.262}, "r2SCAN": {"vacuum_step_hafnia_less_silica_eV": -1.396, "slab_gap_eV": 3.812, "highest_filled_state_shares": {"O": 0.95, "Si": 0.04, "Hf": 0.0, "Li": 0.0, "Mg": 0.01}, "lowest_empty_state_shares": {"O": 0.39, "Si": 0.01, "Hf": 0.6, "Li": 0.0, "Mg": 0.0}, "threshold_shift_V": -0.196, "largest_force_left_eV_per_angstrom": 0.112, "dopants": {"Li": {"effective_coordination_number": 3.29, "oxygen_bond_angstrom": 1.939, "share_of_its_oxygens_on_Si": 0.29, "share_of_its_oxygens_on_Hf": 0.71}, "Mg": {"effective_coordination_number": 4.04, "oxygen_bond_angstrom": 2.015, "share_of_its_oxygens_on_Si": 0.77, "share_of_its_oxygens_on_Hf": 0.41}}, "Si_O_Si_bridges": 39, "oxygens_on_one_Si": 18, "O_O_bonds": 0}, "structure_from_the_learned_potentials": {"cell_angstrom": [10.5, 10.5, 28.0], "elements": "O O O Si O Si O Si O O O Si Si O Si O Si O O Si O O O Si Si O O O Si Si O Si O Si O Si O Si O Si O O Si O Si O O O O Si O O O O O O O O O O Si O Si O Si O O O O O Si O O O O O Hf O Hf Hf Hf Hf O O O O Hf O O Hf O O Hf O O Hf O O Hf O O O Hf O O O O Hf O Hf Hf O O O Hf O Hf O Hf O Hf O O Hf O O O O O O O O O O Hf Hf O Hf O Hf O O Hf O Li O O O Mg O O Mg Mg O Li O Mg Mg Mg", "tags": "000101100101110000010110110111000110101010011011010010101100001101010001111121112211212122222212221121112121221222111212111222212112112122122112111111111111111", "positions_angstrom": [[5.747, 2.725, 7.683], [1.735, 3.892, 5.715], [0.318, 4.396, 7.861], [6.34, 2.88, 9.153], [6.294, 5.914, 7.544], [2.235, 3.576, 12.585], [1.155, 2.489, 12.051], [0.259, 4.372, 6.234], [9.318, 0.576, 5.453], [7.036, 5.13, 12.171], [5.131, 6.697, 5.448], [9.378, 7.114, 12.938], [1.437, 6.185, 11.386], [10.153, 1.597, 16.769], [8.843, 1.992, 6.113], [10.344, 5.91, 5.831], [7.461, 5.685, 8.646], [9.013, 8.357, 6.093], [1.593, 8.544, 7.817], [6.389, 0.175, 10.711], [6.5, 4.325, 5.492], [5.712, 9.38, 9.88], [9.759, 8.615, 13.318], [5.953, 2.95, 6.094], [1.571, 8.237, 9.427], [5.323, 0.926, 11.714], [3.918, 0.04, 8.68], [10.457, 6.334, 11.985], [10.142, 1.904, 11.742], [4.345, 9.016, 9.044], [9.634, 3.344, 5.623], [9.035, 6.769, 6.295], [1.346, 0.962, 8.486], [3.95, 7.536, 12.661], [2.028, 4.512, 13.848], [6.416, 5.857, 5.914], [0.438, 8.897, 10.274], [2.049, 9.017, 6.334], [5.529, 3.419, 10.388], [10.226, 0.905, 8.516], [7.063, 6.536, 9.937], [4.352, 7.884, 7.786], [3.193, 3.701, 6.443], [1.439, 6.56, 9.757], [6.758, 6.569, 11.506], [0.735, 9.336, 5.477], [3.113, 8.491, 9.952], [5.242, 7.036, 11.806], [9.304, 1.963, 7.682], [5.058, 1.964, 12.94], [8.743, 6.346, 7.868], [9.842, 10.011, 7.79], [9.027, 3.043, 11.905], [4.4, 3.028, 5.53], [7.604, 10.126, 11.618], [3.531, 5.275, 6.924], [5.063, 1.069, 14.346], [3.977, 6.9, 14.167], [7.236, 1.981, 5.778], [2.794, 10.474, 6.442], [9.833, 9.723, 6.189], [7.792, 6.409, 5.34], [9.333, 0.12, 16.499], [6.459, 2.798, 13.299], [3.943, 6.858, 6.55], [9.945, 1.154, 10.144], [7.516, 4.09, 8.962], [2.5, 7.06, 12.148], [2.828, 7.73, 5.737], [3.059, 2.506, 7.565], [2.815, 0.906, 7.795], [6.918, 1.389, 9.678], [2.344, 9.872, 15.047], [2.352, 5.507, 18.883], [8.663, 3.266, 15.098], [2.225, 0.332, 17.997], [0.433, 5.56, 22.23], [4.164, 2.848, 16.941], [9.08, 3.564, 17.08], [0.651, 1.498, 18.586], [2.184, 8.225, 21.125], [7.432, 5.561, 22.23], [5.447, 0.334, 18.202], [6.116, 8.701, 14.427], [7.433, 6.813, 20.646], [6.927, 7.615, 16.857], [9.182, 8.224, 21.128], [5.652, 2.798, 19.041], [7.43, 4.089, 20.842], [5.679, 2.973, 21.132], [0.431, 9.339, 20.842], [9.181, 4.413, 22.657], [7.434, 0.308, 22.236], [7.43, 1.562, 20.654], [6.327, 5.126, 15.292], [0.432, 0.308, 22.236], [5.687, 9.661, 22.658], [2.182, 4.411, 22.66], [4.285, 9.731, 14.597], [2.095, 2.704, 18.988], [7.435, 9.342, 20.839], [1.57, 7.055, 16.562], [7.352, 6.704, 18.554], [7.078, 2.436, 16.911], [5.677, 1.605, 22.608], [8.972, 6.1, 14.123], [2.18, 6.853, 22.598], [0.688, 6.442, 18.387], [5.682, 6.856, 22.6], [3.931, 5.561, 22.228], [5.649, 4.157, 17.274], [3.929, 4.088, 20.84], [9.18, 9.66, 22.66], [9.184, 1.603, 22.608], [7.731, 4.586, 14.022], [7.697, 4.894, 17.646], [5.575, 7.077, 15.547], [2.18, 1.601, 22.611], [1.979, 9.036, 16.82], [5.68, 4.415, 22.654], [3.899, 1.639, 18.427], [5.525, 5.451, 18.781], [9.258, 7.369, 18.865], [2.18, 2.97, 21.135], [0.432, 6.812, 20.645], [3.932, 6.813, 20.645], [2.185, 9.659, 22.655], [2.01, 4.638, 11.195], [9.184, 6.854, 22.602], [8.359, 0.171, 15.194], [2.22, 8.13, 18.849], [0.432, 1.561, 20.653], [4.238, 5.786, 16.636], [5.647, 7.958, 19.077], [9.18, 2.973, 21.134], [3.872, 6.684, 18.536], [3.929, 1.562, 20.653], [5.685, 8.225, 21.126], [10.5, 4.819, 17.457], [3.934, 0.308, 22.236], [3.937, 9.341, 20.842], [9.206, 2.566, 18.947], [7.135, 1.298, 18.579], [0.432, 4.088, 20.843], [0.586, 10.005, 13.849], [4.204, 8.58, 16.453], [7.933, 7.486, 12.17], [3.914, 9.136, 12.775], [7.866, 9.442, 13.596], [0.036, 9.55, 16.559], [8.446, 10.477, 17.866], [1.568, 4.649, 9.164], [9.591, 9.771, 11.303], [10.057, 0.597, 12.652], [5.756, 9.104, 17.64], [3.7, 2.82, 12.696], [7.188, 1.76, 15.007], [2.612, 5.77, 15.258], [7.195, 3.327, 11.449]]}, "structure_after_r2SCAN": {"cell_angstrom": [10.5, 10.5, 28.0], "elements": "O O O Si O Si O Si O O O Si Si O Si O Si O O Si O O O Si Si O O O Si Si O Si O Si O Si O Si O Si O O Si O Si O O O O Si O O O O O O O O O O Si O Si O Si O O O O O Si O O O O O Hf O Hf Hf Hf Hf O O O O Hf O O Hf O O Hf O O Hf O O Hf O O O Hf O O O O Hf O Hf Hf O O O Hf O Hf O Hf O Hf O O Hf O O O O O O O O O O Hf Hf O Hf O Hf O O Hf O Li O O O Mg O O Mg Mg O Li O Mg Mg Mg", "tags": "000101100101110000010110110111000110101010011011010010101100001101010001111121112211212122222212221121112121221222111212111222212112112122122112111111111111111", "positions_angstrom": [[5.747, 2.725, 7.683], [1.735, 3.892, 5.715], [0.318, 4.396, 7.861], [6.346, 2.877, 9.136], [6.294, 5.914, 7.544], [2.218, 3.475, 12.429], [1.162, 2.409, 11.839], [0.259, 4.372, 6.234], [9.318, 0.576, 5.453], [7.008, 4.966, 12.091], [5.131, 6.697, 5.448], [9.314, 6.956, 12.825], [1.343, 6.094, 11.265], [10.045, 1.265, 16.596], [8.843, 1.992, 6.113], [10.344, 5.91, 5.831], [7.461, 5.685, 8.646], [9.013, 8.357, 6.093], [1.593, 8.544, 7.817], [6.402, 0.115, 10.636], [6.5, 4.325, 5.492], [5.752, 9.34, 9.783], [9.721, 8.466, 13.139], [5.953, 2.95, 6.094], [1.582, 8.207, 9.412], [5.264, 0.807, 11.586], [3.918, 0.04, 8.68], [10.318, 6.19, 11.769], [10.14, 1.826, 11.708], [4.342, 9.008, 9.024], [9.634, 3.344, 5.623], [9.035, 6.769, 6.295], [1.346, 0.962, 8.486], [3.84, 7.359, 12.541], [1.927, 4.357, 13.7], [6.416, 5.857, 5.914], [0.443, 8.846, 10.261], [2.049, 9.017, 6.334], [5.502, 3.377, 10.357], [10.226, 0.905, 8.516], [7.079, 6.528, 9.938], [4.352, 7.884, 7.786], [3.193, 3.701, 6.443], [1.447, 6.522, 9.656], [6.662, 6.409, 11.479], [0.735, 9.336, 5.477], [3.122, 8.464, 9.938], [5.112, 6.82, 11.667], [9.304, 1.963, 7.682], [5.007, 1.822, 12.831], [8.743, 6.346, 7.868], [9.842, 10.011, 7.79], [9.013, 2.954, 11.962], [4.4, 3.028, 5.53], [7.596, 10.049, 11.562], [3.531, 5.275, 6.924], [4.979, 0.879, 14.199], [3.878, 6.653, 14.006], [7.236, 1.981, 5.778], [2.794, 10.474, 6.442], [9.833, 9.723, 6.189], [7.792, 6.409, 5.34], [9.232, -0.207, 16.319], [6.431, 2.6, 13.188], [3.943, 6.858, 6.55], [9.908, 1.116, 10.128], [7.516, 4.09, 8.962], [2.33, 7.007, 12.084], [2.828, 7.73, 5.737], [3.059, 2.506, 7.565], [2.815, 0.906, 7.795], [6.953, 1.394, 9.681], [2.272, 9.626, 14.894], [2.197, 5.148, 18.666], [8.622, 2.995, 14.969], [2.135, -0.042, 17.833], [0.279, 5.153, 22.041], [4.047, 2.52, 16.75], [8.99, 3.23, 16.952], [0.521, 1.059, 18.409], [2.03, 7.817, 20.936], [7.278, 5.154, 22.041], [5.315, 0.0, 17.963], [6.002, 8.459, 14.314], [7.28, 6.406, 20.457], [6.808, 7.301, 16.702], [9.028, 7.817, 20.939], [5.518, 2.433, 18.85], [7.277, 3.682, 20.653], [5.526, 2.566, 20.943], [0.278, 8.932, 20.653], [9.027, 4.005, 22.468], [7.28, -0.099, 22.047], [7.276, 1.155, 20.465], [6.318, 4.882, 15.108], [0.279, -0.1, 22.047], [5.533, 9.254, 22.468], [2.029, 4.003, 22.471], [4.223, 9.54, 14.491], [1.927, 2.302, 18.798], [7.281, 8.934, 20.65], [1.464, 6.75, 16.382], [7.22, 6.348, 18.372], [6.967, 2.112, 16.717], [5.524, 1.198, 22.42], [9.019, 5.911, 14.017], [2.027, 6.446, 22.409], [0.554, 6.128, 18.205], [5.528, 6.448, 22.411], [3.777, 5.153, 22.039], [5.543, 3.823, 17.058], [3.775, 3.68, 20.651], [9.026, 9.252, 22.471], [9.03, 1.196, 22.42], [7.794, 4.374, 13.896], [7.581, 4.545, 17.497], [5.477, 6.789, 15.377], [2.026, 1.193, 22.422], [1.917, 8.716, 16.638], [5.526, 4.008, 22.465], [3.778, 1.311, 18.237], [5.382, 5.07, 18.588], [9.11, 7.04, 18.711], [2.026, 2.563, 20.946], [0.278, 6.405, 20.456], [3.779, 6.406, 20.456], [2.031, 9.251, 22.466], [2.02, 4.585, 11.077], [9.031, 6.446, 22.413], [8.269, -0.133, 15.014], [2.08, 7.763, 18.678], [0.278, 1.153, 20.464], [4.144, 5.471, 16.428], [5.488, 7.578, 18.891], [9.026, 2.565, 20.945], [3.736, 6.303, 18.355], [3.776, 1.154, 20.464], [5.531, 7.817, 20.937], [10.364, 4.526, 17.264], [3.781, -0.1, 22.046], [3.783, 8.933, 20.653], [9.062, 2.194, 18.778], [7.002, 0.957, 18.375], [0.278, 3.68, 20.654], [0.552, 9.844, 13.783], [4.08, 8.282, 16.286], [7.766, 7.349, 12.251], [3.889, 8.957, 12.672], [7.718, 9.159, 13.451], [-0.05, 9.238, 16.391], [8.338, 10.147, 17.678], [1.689, 4.614, 9.054], [9.613, 9.692, 11.318], [10.112, 0.53, 12.629], [5.596, 8.747, 17.488], [3.678, 2.719, 12.577], [7.181, 1.516, 14.812], [2.515, 5.534, 15.117], [7.196, 3.146, 11.395]]}, "run_times": ["melt and quench of 2 cells with the learned potential PET-MAD, 64 runs (159 atoms): 2,486 to 4,878 s each on 4 vCPUs (AMD EPYC, Intel Xeon).", "r²SCAN relaxation, 127 runs (159 atoms): 87 to 1,360 s each on 16 vCPUs (AMD EPYC, Intel Xeon).", "HSE06 single point, 4 runs (159 atoms): 569 to 758 s each on 16 vCPUs (Intel Xeon)."]}